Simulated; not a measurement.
{"material": "Ge₀.₉₃₇₅Sn₀.₀₆₂₅/In₀.₃₇₅Ga₀.₆₂₅P on Ge(110)", "family": "junctions between semiconductors of different families", "design": {"substrate": "Ge", "face": "110", "first": "Ge0.9375Sn0.0625", "second": "In0.375Ga0.625P"}, "junction": "Ge₀.₉₃₇₅Sn₀.₀₆₂₅/In₀.₃₇₅Ga₀.₆₂₅P on Ge(110)", "substrate": "Ge", "face": "110", "method": "VASP. Each layer is strained to the substrate's lattice and relaxed in r²SCAN+rVV10. Its band edges are HSE06's, plus the shift that spin–orbit coupling gives the valence edge in r²SCAN. A superlattice of the two, relaxed in r²SCAN, lines them up. An alloy's conduction edge is the centre of its lowest unfolded valley. Its valence edge comes from the centre of its cell's three top levels, split again by the standard three-band formula, with its parents' calculated splitting under this strain and the cell's own strength of spin–orbit coupling.", "check_against_measurements": {"summary": "Against 14 measured junctions between families, the barrier for holes missed by 0.38 eV on average and by up to 0.75. Ten have germanium or its tin alloy as one side, six of them from one laboratory, and all ten steps came out too large in size. Only two join a III–V to a II–VI, and both came out about 0.2 eV too small. The other two, with silicon and copper chloride, came out 0.6 eV too small, and silicon-rich layers were left out of these rules after that was seen. Ten were measured on (001), where the offset depends on the interface's make-up, and all were calculated on (110). Barriers for electrons missed by 0.34 on average, their changes were no better than predicting none, and the gaps weren't scored.", "properties": {"barrier for holes": {"bar": "missed, with values 0.38 eV off on average against a bar of 0.34, though its error in a change is 0.17 where predicting no change has 0.49", "least_change_taken_as_resolved": "0.65 eV"}}, "failed": {"barrier for electrons": "an error in a change of 0.34 eV, against a bar of 0.17 and 0.33 for predicting no change"}}, "limits": "The atoms are at rest and the interfaces abrupt. Each layer is taken as coherent and uniform, whether or not it could be grown so. This method's gaps are mostly too small, by up to about 0.3 eV in cubic III–V compounds, 0.5 in cubic II–VI ones and 0.9 in ZnO, so it can close a narrow gap that is really open. Real interfaces between families mix and dope each other, which is left out. Against the centre of the top levels in cells of 256 atoms, in r²SCAN without spin–orbit coupling, an alloy's valence edge was mostly within 0.04 eV, but up to 0.12 too low in alloys of very unlike anions, whose highest, partly localised level lay up to 0.18 above it. The small cell also mixes the valleys, so the conduction edge can lie 0.3 eV above the cell's lowest level, and is then uncertain by about 0.1.", "definition": "A barrier is the step in energy that a carrier meets in passing from the first layer into the second, as the mean of the superlattice's two interfaces. For electrons it is the second layer's conduction edge less the first's, and for holes the first layer's valence edge less the second's.", "barriers_eV": {"HSE06": {"electrons": 0.343, "holes": 1.024}, "HSE06 with spin–orbit coupling": {"electrons": 0.343, "holes": 1.117}}, "alignment_as_calculated": "of type I, with both carriers in the first layer, though its smaller barrier is near enough to zero for the method's error to change the type", "first_layer": {"material": "Ge0.9375Sn0.0625", "cell": "one special quasirandom structure of 32 atoms", "unstrained_a_by_Vegards_law_A": 5.705, "mean_strain_in_plane_percent": -0.96, "strain_along_growth_axis_percent": 0.59, "mean_tensile_stress_in_plane_GPa": -1.8, "mean_bond_lengths_A": {"Ge–Ge": 2.445, "Ge–Sn": 2.568}, "band_gap_eV": {"HSE06": 0.585, "HSE06 with spin–orbit coupling": 0.482}, "HSE06_valleys_above_conduction_edge_eV": {"L": [0.16, 0.18, 0.0, 0.01], "Γ": [0.06], "Δ": [0.37, 0.37, 0.25], "X": [0.48, 0.53, 0.34]}, "splitting_of_top_two_valence_bands_from_its_parents_under_this_strain_eV": 0.075, "small_cells_own_highest_level_above_the_valence_edge_eV": 0.0, "structure_before_relaxing": {"cell_A": [[7.99, 0.0, 0.0], [0.0, 11.3, 0.0], [0.0, 0.0, 8.115]], "symbols": ["Ge", "Ge", "Ge", "Ge", "Ge", "Ge", "Ge", "Ge", "Ge", "Ge", "Ge", "Ge", "Ge", "Sn", "Ge", "Ge", "Ge", "Ge", "Ge", "Ge", "Ge", "Ge", "Ge", "Ge", "Ge", "Ge", "Ge", "Ge", "Ge", "Ge", "Ge", "Sn"], "positions_A": [[0.0, 0.0, 1.014], [0.0, 1.412, 3.043], [1.998, 2.825, 3.043], [1.998, 4.238, 1.014], [0.0, 0.0, 5.072], [0.0, 1.412, 7.101], [1.998, 2.825, 7.101], [1.998, 4.238, 5.072], [0.0, 5.65, 1.014], [0.0, 7.062, 3.043], [1.998, 8.475, 3.043], [1.998, 9.888, 1.014], [0.0, 5.65, 5.072], [0.0, 7.062, 7.101], [1.998, 8.475, 7.101], [1.998, 9.888, 5.072], [3.995, 0.0, 1.014], [3.995, 1.412, 3.043], [5.993, 2.825, 3.043], [5.993, 4.238, 1.014], [3.995, 0.0, 5.072], [3.995, 1.412, 7.101], [5.993, 2.825, 7.101], [5.993, 4.238, 5.072], [3.995, 5.65, 1.014], [3.995, 7.062, 3.043], [5.993, 8.475, 3.043], [5.993, 9.888, 1.014], [3.995, 5.65, 5.072], [3.995, 7.062, 7.101], [5.993, 8.475, 7.101], [5.993, 9.888, 5.072]]}, "structure_after_relaxing": {"cell_A": [[7.99, 0.0, 0.0], [0.0, 11.3, 0.0], [0.0, 0.0, 8.116]], "symbols": ["Ge", "Ge", "Ge", "Ge", "Ge", "Ge", "Ge", "Ge", "Ge", "Ge", "Ge", "Ge", "Ge", "Sn", "Ge", "Ge", "Ge", "Ge", "Ge", "Ge", "Ge", "Ge", "Ge", "Ge", "Ge", "Ge", "Ge", "Ge", "Ge", "Ge", "Ge", "Sn"], "positions_A": [[0.003, 0.005, 1.016], [0.017, 1.429, 3.03], [2.015, 2.831, 3.028], [2.011, 4.206, 1.03], [0.086, 0.081, 5.074], [0.017, 1.43, 7.116], [1.997, 2.853, 7.116], [2.012, 4.211, 5.055], [0.013, 5.556, 1.098], [0.019, 7.027, 3.023], [2.002, 8.481, 3.04], [2.014, 9.906, 1.027], [-0.002, 5.581, 4.983], [0.014, 7.033, 7.113], [2.08, 8.563, 7.098], [2.018, 9.915, 5.055], [3.994, 0.028, 1.034], [3.98, 1.429, 3.031], [5.977, 2.808, 3.043], [5.975, 4.207, 1.03], [3.916, 0.106, 5.06], [3.98, 1.433, 7.118], [5.994, 2.831, 7.1], [5.976, 4.209, 5.055], [3.975, 5.634, 1.015], [3.981, 7.033, 3.026], [5.995, 8.399, 2.957], [5.977, 9.901, 1.037], [3.994, 5.658, 5.071], [3.972, 7.04, 7.118], [5.901, 8.482, 7.197], [5.981, 9.896, 5.058]]}}, "second_layer": {"material": "In0.375Ga0.625P", "cell": "one special quasirandom structure of 32 atoms", "unstrained_a_by_Vegards_law_A": 5.604, "mean_strain_in_plane_percent": 0.82, "strain_along_growth_axis_percent": -0.6, "mean_tensile_stress_in_plane_GPa": 1.3, "mean_bond_lengths_A": {"Ga–P": 2.383, "In–P": 2.528}, "band_gap_eV": {"HSE06": 1.953, "HSE06 with spin–orbit coupling": 1.941}, "HSE06_valleys_above_conduction_edge_eV": {"Γ": [0.0], "L": [0.18, 0.18, 0.31, 0.31], "X": [0.28, 0.28, 0.21], "Δ": [0.28, 0.28, 0.23]}, "splitting_of_top_two_valence_bands_from_its_parents_under_this_strain_eV": 0.071, "small_cells_own_highest_level_above_the_valence_edge_eV": 0.045, "structure_before_relaxing": {"cell_A": [[7.99, 0.0, 0.0], [0.0, 11.3, 0.0], [0.0, 0.0, 7.886]], "symbols": ["In", "P", "In", "P", "Ga", "P", "In", "P", "In", "P", "Ga", "P", "In", "P", "Ga", "P", "Ga", "P", "Ga", "P", "Ga", "P", "Ga", "P", "In", "P", "Ga", "P", "Ga", "P", "Ga", "P"], "positions_A": [[0.0, 0.0, 0.986], [0.0, 1.412, 2.957], [1.998, 2.825, 2.957], [1.998, 4.238, 0.986], [0.0, 0.0, 4.929], [0.0, 1.412, 6.901], [1.998, 2.825, 6.901], [1.998, 4.238, 4.929], [0.0, 5.65, 0.986], [0.0, 7.062, 2.957], [1.998, 8.475, 2.957], [1.998, 9.888, 0.986], [0.0, 5.65, 4.929], [0.0, 7.062, 6.901], [1.998, 8.475, 6.901], [1.998, 9.888, 4.929], [3.995, 0.0, 0.986], [3.995, 1.412, 2.957], [5.993, 2.825, 2.957], [5.993, 4.238, 0.986], [3.995, 0.0, 4.929], [3.995, 1.412, 6.901], [5.993, 2.825, 6.901], [5.993, 4.238, 4.929], [3.995, 5.65, 0.986], [3.995, 7.062, 2.957], [5.993, 8.475, 2.957], [5.993, 9.888, 0.986], [3.995, 5.65, 4.929], [3.995, 7.062, 6.901], [5.993, 8.475, 6.901], [5.993, 9.888, 4.929]]}, "structure_after_relaxing": {"cell_A": [[7.99, 0.0, 0.0], [0.0, 11.3, 0.0], [0.0, 0.0, 7.878]], "symbols": ["In", "P", "In", "P", "Ga", "P", "In", "P", "In", "P", "Ga", "P", "In", "P", "Ga", "P", "Ga", "P", "Ga", "P", "Ga", "P", "Ga", "P", "In", "P", "Ga", "P", "Ga", "P", "Ga", "P"], "positions_A": [[-0.027, -0.058, 0.985], [-0.096, 1.392, 3.061], [2.031, 2.764, 2.994], [1.99, 4.245, 0.985], [-0.038, -0.044, 4.923], [-0.096, 1.392, 6.786], [2.031, 2.764, 6.853], [2.104, 4.366, 4.923], [-0.05, 5.695, 0.985], [-0.008, 7.272, 2.954], [2.037, 8.53, 2.987], [2.109, 9.838, 0.985], [-0.042, 5.698, 4.923], [-0.008, 7.272, 6.893], [2.037, 8.53, 6.859], [1.999, 9.944, 4.923], [4.035, -0.068, 0.985], [4.086, 1.278, 2.955], [5.952, 2.755, 2.988], [5.987, 4.058, 0.985], [4.03, -0.057, 4.923], [4.086, 1.278, 6.892], [5.952, 2.755, 6.859], [5.88, 4.178, 4.923], [4.035, 5.689, 0.985], [4.015, 7.155, 3.057], [5.964, 8.521, 2.987], [5.89, 9.787, 0.985], [4.032, 5.701, 4.923], [4.015, 7.155, 6.79], [5.964, 8.521, 6.86], [5.992, 9.893, 4.923]]}}, "superlattice_before_relaxing": {"cell_A": [[7.99, 0.0, 0.0], [0.0, 11.3, 0.0], [0.0, 0.0, 31.987]], "symbols": ["Ge", "Ge", "Ge", "Ge", "Ge", "Ge", "Ge", "Ge", "Ge", "Ge", "Ge", "Ge", "Ge", "Sn", "Ge", "Ge", "Ge", "Ge", "Ge", "Ge", "Ge", "Ge", "Ge", "Ge", "Ge", "Ge", "Ge", "Ge", "Ge", "Ge", "Ge", "Sn", "Ge", "Ge", "Ge", "Ge", "Ge", "Ge", "Ge", "Ge", "Ge", "Ge", "Ge", "Ge", "Ge", "Sn", "Ge", "Ge", "Ge", "Ge", "Ge", "Ge", "Ge", "Ge", "Ge", "Ge", "Ge", "Ge", "Ge", "Ge", "Ge", "Ge", "Ge", "Sn", "In", "P", "In", "P", "Ga", "P", "In", "P", "In", "P", "Ga", "P", "In", "P", "Ga", "P", "Ga", "P", "Ga", "P", "Ga", "P", "Ga", "P", "In", "P", "Ga", "P", "Ga", "P", "Ga", "P", "In", "P", "In", "P", "Ga", "P", "In", "P", "In", "P", "Ga", "P", "In", "P", "Ga", "P", "Ga", "P", "Ga", "P", "Ga", "P", "Ga", "P", "In", "P", "Ga", "P", "Ga", "P", "Ga", "P"], "positions_A": [[0.003, 0.005, 1.016], [0.017, 1.429, 3.03], [2.015, 2.831, 3.028], [2.011, 4.206, 1.03], [0.086, 0.081, 5.074], [0.017, 1.43, 7.116], [1.997, 2.853, 7.116], [2.012, 4.211, 5.055], [0.013, 5.556, 1.098], [0.019, 7.027, 3.023], [2.002, 8.481, 3.04], [2.014, 9.906, 1.027], [7.989, 5.581, 4.983], [0.014, 7.033, 7.113], [2.08, 8.563, 7.098], [2.018, 9.915, 5.055], [3.994, 0.028, 1.034], [3.98, 1.429, 3.031], [5.977, 2.808, 3.043], [5.975, 4.207, 1.03], [3.916, 0.106, 5.06], [3.98, 1.433, 7.118], [5.994, 2.831, 7.1], [5.976, 4.209, 5.055], [3.975, 5.634, 1.015], [3.981, 7.033, 3.026], [5.995, 8.399, 2.957], [5.977, 9.901, 1.037], [3.994, 5.658, 5.071], [3.972, 7.04, 7.118], [5.901, 8.482, 7.197], [5.981, 9.896, 5.058], [0.003, 0.005, 9.131], [0.017, 1.429, 11.146], [2.015, 2.831, 11.144], [2.011, 4.206, 9.146], [0.086, 0.081, 13.189], [0.017, 1.43, 15.232], [1.997, 2.853, 15.232], [2.012, 4.211, 13.171], [0.013, 5.556, 9.214], [0.019, 7.027, 11.139], [2.002, 8.481, 11.156], [2.014, 9.906, 9.143], [7.989, 5.581, 13.099], [0.014, 7.033, 15.229], [2.08, 8.563, 15.214], [2.018, 9.915, 13.171], [3.994, 0.028, 9.15], [3.98, 1.429, 11.147], [5.977, 2.808, 11.159], [5.975, 4.207, 9.146], [3.916, 0.106, 13.176], [3.98, 1.433, 15.234], [5.994, 2.831, 15.216], [5.976, 4.209, 13.171], [3.975, 5.634, 9.131], [3.981, 7.033, 11.142], [5.995, 8.399, 11.073], [5.977, 9.901, 9.153], [3.994, 5.658, 13.187], [3.972, 7.04, 15.234], [5.901, 8.482, 15.313], [5.981, 9.896, 13.174], [7.963, 11.242, 17.217], [7.894, 1.392, 19.293], [2.031, 2.764, 19.226], [1.99, 4.245, 17.216], [7.953, 11.256, 21.155], [7.894, 1.392, 23.018], [2.031, 2.764, 23.085], [2.104, 4.366, 21.155], [7.941, 5.695, 17.217], [7.982, 7.272, 19.186], [2.037, 8.53, 19.219], [2.109, 9.838, 17.217], [7.948, 5.698, 21.155], [7.982, 7.272, 23.124], [2.037, 8.53, 23.091], [1.999, 9.944, 21.155], [4.035, 11.232, 17.217], [4.086, 1.278, 19.186], [5.952, 2.755, 19.22], [5.987, 4.058, 17.217], [4.03, 11.243, 21.155], [4.086, 1.278, 23.124], [5.952, 2.755, 23.09], [5.88, 4.178, 21.155], [4.035, 5.689, 17.217], [4.015, 7.155, 19.289], [5.964, 8.521, 19.219], [5.89, 9.787, 17.217], [4.032, 5.701, 21.155], [4.015, 7.155, 23.021], [5.964, 8.521, 23.091], [5.992, 9.893, 21.155], [7.963, 11.242, 25.094], [7.894, 1.392, 27.17], [2.031, 2.764, 27.103], [1.99, 4.245, 25.094], [7.953, 11.256, 29.033], [7.894, 1.392, 30.896], [2.031, 2.764, 30.962], [2.104, 4.366, 29.033], [7.941, 5.695, 25.094], [7.982, 7.272, 27.064], [2.037, 8.53, 27.097], [2.109, 9.838, 25.094], [7.948, 5.698, 29.033], [7.982, 7.272, 31.002], [2.037, 8.53, 30.969], [1.999, 9.944, 29.033], [4.035, 11.232, 25.094], [4.086, 1.278, 27.064], [5.952, 2.755, 27.098], [5.987, 4.058, 25.094], [4.03, 11.243, 29.033], [4.086, 1.278, 31.002], [5.952, 2.755, 30.968], [5.88, 4.178, 29.033], [4.035, 5.689, 25.094], [4.015, 7.155, 27.167], [5.964, 8.521, 27.097], [5.89, 9.787, 25.094], [4.032, 5.701, 29.033], [4.015, 7.155, 30.899], [5.964, 8.521, 30.969], [5.992, 9.893, 29.033]]}, "superlattice_after_relaxing": {"cell_A": [[7.99, 0.0, 0.0], [0.0, 11.3, 0.0], [0.0, 0.0, 31.987]], "symbols": ["Ge", "Ge", "Ge", "Ge", "Ge", "Ge", "Ge", "Ge", "Ge", "Ge", "Ge", "Ge", "Ge", "Sn", "Ge", "Ge", "Ge", "Ge", "Ge", "Ge", "Ge", "Ge", "Ge", "Ge", "Ge", "Ge", "Ge", "Ge", "Ge", "Ge", "Ge", "Sn", "Ge", "Ge", "Ge", "Ge", "Ge", "Ge", "Ge", "Ge", "Ge", "Ge", "Ge", "Ge", "Ge", "Sn", "Ge", "Ge", "Ge", "Ge", "Ge", "Ge", "Ge", "Ge", "Ge", "Ge", "Ge", "Ge", "Ge", "Ge", "Ge", "Ge", "Ge", "Sn", "In", "P", "In", "P", "Ga", "P", "In", "P", "In", "P", "Ga", "P", "In", "P", "Ga", "P", "Ga", "P", "Ga", "P", "Ga", "P", "Ga", "P", "In", "P", "Ga", "P", "Ga", "P", "Ga", "P", "In", "P", "In", "P", "Ga", "P", "In", "P", "In", "P", "Ga", "P", "In", "P", "Ga", "P", "Ga", "P", "Ga", "P", "Ga", "P", "Ga", "P", "In", "P", "Ga", "P", "Ga", "P", "Ga", "P"], "positions_A": [[-0.015, 0.043, 1.013], [0.022, 1.57, 2.969], [2.005, 3.005, 3.015], [1.992, 4.373, 1.024], [0.092, 0.221, 5.014], [0.018, 1.561, 7.062], [1.999, 2.981, 7.111], [2.018, 4.332, 5.062], [-0.011, 5.751, 0.992], [0.014, 7.161, 2.973], [2.002, 8.612, 3.021], [2.004, 9.932, 0.954], [7.991, 5.694, 4.918], [0.011, 7.176, 7.035], [2.082, 8.704, 7.071], [2.025, 10.054, 5.025], [4.013, 0.034, 1.007], [3.976, 1.58, 2.932], [5.987, 2.962, 2.989], [5.997, 4.284, 0.922], [3.912, 0.265, 4.986], [3.979, 1.562, 7.07], [5.994, 2.959, 7.078], [5.974, 4.329, 5.027], [4.007, 5.736, 0.988], [3.989, 7.165, 2.987], [5.997, 8.529, 2.951], [5.991, 9.908, 0.958], [3.996, 5.782, 5.024], [3.975, 7.181, 7.06], [5.898, 8.629, 7.172], [5.976, 10.05, 5.032], [0.002, 0.138, 9.073], [0.017, 1.569, 11.073], [2.012, 2.974, 11.12], [2.013, 4.349, 9.122], [0.089, 0.221, 13.099], [0.022, 1.519, 15.145], [2.018, 2.906, 15.158], [2.02, 4.354, 13.148], [0.012, 5.698, 9.14], [0.016, 7.151, 11.074], [1.999, 8.608, 11.149], [2.012, 10.036, 9.129], [7.987, 5.719, 13.038], [0.008, 7.131, 15.183], [2.087, 8.65, 15.205], [2.019, 10.055, 13.17], [3.994, 0.159, 9.107], [3.977, 1.569, 11.102], [5.977, 2.948, 11.154], [5.975, 4.344, 9.124], [3.913, 0.247, 13.132], [3.973, 1.437, 15.263], [5.973, 2.865, 15.205], [5.968, 4.345, 13.189], [3.978, 5.774, 9.067], [3.983, 7.169, 11.071], [5.998, 8.532, 11.071], [5.979, 10.034, 9.142], [3.996, 5.802, 13.103], [3.974, 7.133, 15.151], [5.889, 8.574, 15.294], [5.981, 10.046, 13.177], [7.975, 11.217, 17.199], [7.885, 1.251, 19.356], [2.033, 2.589, 19.227], [2.016, 4.048, 17.184], [7.949, 11.115, 21.212], [7.894, 1.263, 23.068], [2.028, 2.646, 23.077], [2.098, 4.243, 21.129], [7.962, 5.491, 17.322], [7.982, 7.146, 19.233], [2.036, 8.397, 19.252], [2.108, 9.79, 17.283], [7.945, 5.579, 21.209], [7.985, 7.135, 23.187], [2.035, 8.394, 23.128], [1.996, 9.806, 21.194], [4.005, 11.22, 17.246], [4.087, 1.135, 19.282], [5.942, 2.599, 19.287], [5.96, 3.954, 17.32], [4.029, 11.092, 21.226], [4.082, 1.156, 23.167], [5.952, 2.628, 23.121], [5.88, 4.06, 21.192], [4.008, 5.588, 17.231], [4.009, 7.027, 19.326], [5.958, 8.398, 19.247], [5.876, 9.772, 17.295], [4.029, 5.578, 21.196], [4.012, 7.019, 23.075], [5.967, 8.381, 23.13], [5.991, 9.75, 21.199], [7.969, 11.121, 25.154], [7.895, 1.264, 27.245], [2.036, 2.63, 27.124], [1.991, 4.107, 25.108], [7.952, 11.114, 29.108], [7.895, 1.274, 30.987], [2.014, 2.709, 31.049], [2.108, 4.235, 29.05], [7.943, 5.56, 25.156], [7.987, 7.148, 27.122], [2.039, 8.407, 27.115], [2.111, 9.713, 25.119], [7.954, 5.556, 29.08], [7.987, 7.117, 31.075], [2.019, 8.431, 30.999], [2.001, 9.807, 29.046], [4.036, 11.103, 25.13], [4.09, 1.144, 27.098], [5.952, 2.624, 27.11], [5.986, 3.93, 25.119], [4.036, 11.105, 29.065], [4.09, 1.245, 30.972], [5.973, 2.714, 30.989], [5.888, 4.057, 29.017], [4.031, 5.557, 25.156], [4.016, 7.033, 27.231], [5.968, 8.395, 27.109], [5.895, 9.665, 25.117], [4.034, 5.571, 29.104], [4.011, 7.037, 30.998], [5.981, 8.431, 31.007], [5.995, 9.748, 29.042]]}, "run_times": ["r²SCAN+rVV10 relaxation of a strained layer in VASP, 2 runs (32 atoms): 1,313 to 1,454 s each on 16 vCPUs (AMD EPYC).", "r²SCAN and HSE06 levels of a strained layer in VASP, 2 runs (32 atoms): 2,221 to 3,406 s each on 16 vCPUs (AMD EPYC, Intel Xeon).", "r²SCAN levels of a strained layer, without and with spin–orbit coupling, in VASP, 2 runs (32 atoms): 785 to 841 s each on 16 vCPUs (AMD EPYC).", "r²SCAN relaxation of the superlattice in VASP (128 atoms): 3,814 s on 60 vCPUs (AMD EPYC)."]}